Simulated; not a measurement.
{"series": "XPS lines: Impurities in place of the oxide's cation at interface 1, in a stack of orthorhombic Hf₀.₅Zr₀.₅O₂ between TiN(111) electrodes, by the element", "what_changes": "the element. The atom with the hole differs too, as each member says", "about": "These values are gathered from the members' own records, and the series may have further members that aren't given here. A pair of members is compared in the methods that have both. The methods disagree on it if two put it in opposite orders, each by more than any stated margin, and it's otherwise too close to tell if one is within that margin. Signs are counted likewise. A percentage is null where the mean size is within the margin. Agreement between methods doesn't show that they're right.", "quantities": [{"quantity": "the change that the defect makes in an atom's Ti 2p binding energy, in eV", "methods_and_checks": ["XPS binding energies by ΔSCF in VASP 6.6.1, with plane waves to 420 eV and PAW potentials, in the meta-GGA r²SCAN, the meta-GGA LAK and the GGA PBEsol, each self-consistent. A binding energy is the total energy with one core electron taken from one atom, less the ground state's, with the atoms held. The valence electrons relax about the hole. The hole is spherical and has no spin, and the other core electrons are frozen, so there are no multiplets, spin–orbit splittings, satellites or widths. The structures were relaxed beforehand in our DFT code's r²SCAN. The runs have the one k-point (¼, ¼, 0), 0.2 eV of Gaussian smearing and no spin. The electron goes to the Fermi level, so the cell stays neutral. The hole's periodic images are removed by this study's own model of a Gaussian charge between grounded plates, with the oxide's calculated optical permittivity. The metal's electrons screen the hole, partly on its own atom, whose gain is counted in the bands within about 1 eV of the Fermi level. Holes are made only in the metal and within about 5.5 Å of it, since in so small a cell a further one and its images can pull the oxide's conduction band down to the Fermi level. The defect has the lowest form that a search found near its site, from starts that were built by rule or proposed by learned potentials. It's named as it was built, and its bonds show what it became. Only a few of the added and near atoms have a hole. Most near ones were picked for a bond to an added atom or for the largest change of their potential in our DFT code, so they aren't typical. The Fermi level sets its charge. Its own images are removed by that model too, with the static permittivity and a charge that is fitted to the far atoms' levels. Each binding energy is calculated as a difference from the same line in a gas, and put on an absolute scale by the measured Ti 2p₃/₂ at 465.4 eV in TiCl₄ (as given in Kahk, Faraday Discuss., 236, 364, 2022). A shift uses no measured value. Against measurements, this study's HSE06 values (r²SCAN's at metals) were off on average by 0.32 eV (28.4%) in 55 shifts of atoms at interfaces or defects (with the right sign in 50 of the 51 of 0.3 eV or more), 0.33 eV (12.1%) in 16 shifts between layers (with the right sign in 16 of the 16 of 0.3 eV or more) and 0.42 eV (42% of a typical shift of 1 eV) in 38 lines counted from another element's or from a metal's Fermi level. Our marks are 25% with nine right signs in ten for each of the first two groups, and 0.5 eV for the third. By those, the first misses. Without GeO₂'s values, whose miss led us to change Ge's PAW file, the first group was 0.29 eV (26.6%) off, and the first misses. 49 more measured values have no calculated one. A measured peak's assignment to a bonding is itself often inferred, and some were measured on another shell, as Ga's and Ge's 3d. As a test of the frozen core, HSE06's shifts between gas molecules were set against all-electron ΔSCF in PySCF: Ti 2p was, in one shift, 0.29 eV (7%) too large. Each value is one atom's, in one small model, and atoms of one bonding differ by a few tenths of an eV in a glass. The core is frozen but for the hole."], "members": [{"member": "Al in place of Zr (built at Zr160), 2.8 Å into the orthorhombic Hf₀.₅Zr₀.₅O₂ from the electrode's outer plane at interface 1: Ti132, bonded to the added Al, with bonds to three N, two O and one Al", "r²SCAN": 0.18, "LAK": 0.18, "PBEsol": 0.18}, {"member": "Si in place of Zr (built at Zr160), 2.1 Å into the orthorhombic Hf₀.₅Zr₀.₅O₂ from the electrode's outer plane at interface 1: Ti131, bonded to the added Si, with bonds to three N, one O and one Si", "note": "With the defect, Si357 lies 1.9 Å from the site of Zr160, on which it was put; 5 bonds beyond the defect's own atoms have formed or broken, so the changes include a rearrangement of the stack.", "r²SCAN": -0.35, "LAK": -0.34, "PBEsol": -0.33}], "agreement": {"margin": 0.1, "all methods": {"on_each_member's_sign": {"agree": 2, "disagree": 0}, "on_each_pair's_order": {"agree": 1, "disagree": 0}}, "LAK against r²SCAN": {"on_each_member's_sign": {"agree": 2, "disagree": 0}, "on_each_pair's_order": {"agree": 1, "disagree": 0}, "mean_difference": 0.005, "mean_absolute_difference_as_percent_of_the_mean_size": 1.9, "mean_absolute_difference_in_changes_between_members_as_percent_of_their_mean_size": 1.9}, "PBEsol against r²SCAN": {"on_each_member's_sign": {"agree": 2, "disagree": 0}, "on_each_pair's_order": {"agree": 1, "disagree": 0}, "mean_difference": 0.01, "mean_absolute_difference_as_percent_of_the_mean_size": 3.8, "mean_absolute_difference_in_changes_between_members_as_percent_of_their_mean_size": 3.8}}}]}